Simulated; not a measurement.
{"formula": "Hg2GeSiAs4", "space_group": "I-4", "property": "surface energy and work function", "of": {"face": "(1 0 1)", "terminations": ["As, with Ge at 0.47 Å beneath it as cut", "Hg, with As at 0.70 Å beneath it as cut"]}, "method": {"name": "r²SCAN+rVV10 on a slab", "program": "dft", "known_error": "In our r²SCAN tests, work functions were 0.2 eV too low on average and up to 0.7 (37 faces of 16 crystals), and five elements' mean surface energies within 21% of measurement; compounds' are untested."}, "notes": ["The surface stress is rough: in our test on one face of a metal, it went from 0.8 to 1.9 N/m with the mesh and the thickness.", "The cut breaks 8.0 Hg–As (2.63 to 2.64 Å) and 2.7 Ge–As (2.44 Å) bonds per nm², for the two new faces together.", "The slab's two sides differ, so its energy and stress are their means, and any pair of numbers is in the order of the terminations.", "The slab is bare and stoichiometric. A learned potential (PET-OMat) chose its cut and starting positions, from which r²SCAN+rVV10 relaxed it, with its middle held. A reconstruction may have been missed, and no other thickness was tried.", "The values leave out spin–orbit coupling."], "caution": "The crystal's structure or ground state is in some doubt; see the notes after the results.", "structure": {"cell": {"a": 5.916, "c": 11.156}, "sites": [["Hg", "2a", 0, 0, 0], ["Hg", "2c", 0, 0.5, 0.25], ["Ge", "2b", 0, 0, 0.5], ["Si", "2d", 0, 0.5, 0.75], ["As", "8g", 0.2171, 0.2558, 0.6277]], "relaxed_in": "r²SCAN+rVV10", "starting_structure": "a calculated one from the Open Quantum Materials Database", "slab": {"atoms": 24, "thickness_A": 15.7, "surface_cell": {"a": 5.92, "b": 6.97, "gamma": 115.1}}}, "values": {"mean_surface_energy_J_per_m2": 0.71, "work_function_eV": [5.29, 3.52], "mean_tensile_surface_stress_averaged_over_directions_N_per_m": 0.0, "outer_atoms_move_out_from_slab_middle_A": [{"As": -0.14}, {"Hg": -0.77}]}, "ground_state": {"method": "r²SCAN+rVV10", "program": "dft", "energy_above_hull_meV_per_atom": 47, "magnetic_order": "none"}, "notes_on_the_results": {"notes": ["Another cut of this face gives 0.71 J/m², as the mean of its two sides.", "The remaining notes are on the crystal's structure and ground state.", "The ground state's bands, in r²SCAN+rVV10, touch or overlap only slightly, and that functional can close a real gap."]}, "run_times": {"this_property": ["The learned potential PET-OMat, first guess at the structure, which DFT may not use (8 atoms): 14 s on 4 vCPUs (AMD EPYC).", "The learned potential PET-OMat, screening and relaxations of candidate slabs, 3 runs (at most 128 atoms): from 1.7 min (1 face) to 8.3 min (14 faces) on 16 vCPUs (AMD EPYC), summing to 12 min.", "r²SCAN+rVV10 relaxation in a fixed cell, 8 runs (cell with vacuum): from 64 s (24 atoms, 42 k-points, 8 steps) to 6.6 min (48 atoms, 25 k-points, 15 steps) on 16 vCPUs (AMD EPYC), summing to 26 min.", "r²SCAN+rVV10 single point, 14 runs: from 28 s (8 atoms, 1,024 k-points) to 3.7 min (48 atoms, 50 k-points, cell with vacuum) on 16 vCPUs (AMD EPYC), summing to 21 min.", "r²SCAN+rVV10 single point with band energies, 5 runs (cell with vacuum): from 83 s (24 atoms, 64 k-points, bands at 20 k-points) to 3.6 min (48 atoms, 49 k-points, bands at 20 k-points) on 16 vCPUs (AMD EPYC), summing to 13 min.", "Together these used 19 vCPU-hours.", "These runs were for 8 cuts of its faces together."]}}